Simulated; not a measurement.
{"material": "amorphous SiO₂/largely crystalline HfO₂ with an oxide layer of 50% Eu and 50% Zr", "family": "dipole layers between amorphous silica and largely crystalline hafnia", "design": {"dopant": "Zr", "codopant": "Eu", "share": 50}, "added_cations_1e14_per_cm2": {"Eu": 3.63, "Zr": 3.63}, "method": "Learned potentials made this structure. NEP89 quenched the two films, and PET-MAD relaxed them, and then, with every mass set to 25 u, melted the middle of the stack at 5000 K, held it at 3200 K for 4.5 ps, cooled it to 1400 K in 9 ps and then to 100 K, and relaxed it. r²SCAN in VASP at 420 eV (PAW, Γ point, dipole correction) then relaxed it for up to 12 steps, towards 0.12 eV/Å. Atoms tagged 0 stayed where the potentials put them, and those tagged 2 moved as one body. A threshold shift is the vacuum step of a blank, which is the same stack with a layer of HfO₂, less this stack's. The learned potential is poor for open 4f shells, so it melted Y in place of Eu, and only the DFT relaxation tells the two apart. There Eu is trivalent, with its 4f electrons held in the core, so their levels are left out of the gap. Our DFT code has no PAW file of Eu, Gd or Yb with 4f in the core, so VASP calculated these cells. The undoped ones are our DFT code's.", "check_against_measurements": "This method missed its check: for six elements, differences between mean shifts were 0.32 V off, where 0.25 was allowed and predicting no change gives 0.44. That supports a large change's direction, and not its size. The other quantities are unchecked. No measured shift was compared for Eu. No measured shift was compared for Zr.", "limits": "There is no silicon channel, gate metal or fixed charge, and the layer was put at the interface by hand. The potentials have no explicit long-range electrostatics. PET-MAD's energies favour large dipoles more than r²SCAN's do, so it probably exaggerates differences between layers. The slab's free faces can set its gap. The melt's height is fixed by an assumed volume for each oxide, which the added thickness mostly repeats.", "note": "This is one small glass. Its step scatters from glass to glass by 0.6 to 1.2 V, depending on the layer, so only the mean of many is a prediction. A state's shares are of its weight inside VASP's PAW spheres, and another division would give other shares.", "zero_of_the_shifts": "The blank only adds HfO₂ to HfO₂, which should shift nothing, yet its vacuum step lies 0.26 ± 0.05 V from that of the stack with no layer, for an unknown cause. So the zero of these shifts is unsure by about that much, and those from the blank were mostly more negative than the measured ones.", "threshold_shift_of_all_cells_V": {"mean": -0.274, "standard_error": 0.07, "cells": 127, "mean_from_the_stack_with_no_layer": -0.013}, "r2SCAN": {"vacuum_step_hafnia_less_silica_eV": -1.52, "slab_gap_eV": 4.225, "highest_filled_state_shares": {"O": 0.93, "Si": 0.0, "Hf": 0.04, "Zr": 0.02, "Eu": 0.02}, "lowest_empty_state_shares": {"O": 0.2, "Si": 0.0, "Hf": 0.76, "Zr": 0.03, "Eu": 0.0}, "threshold_shift_V": 0.105, "largest_force_left_eV_per_angstrom": 0.051, "dopants": {"Eu": {"effective_coordination_number": 5.19, "oxygen_bond_angstrom": 2.3, "share_of_its_oxygens_on_Si": 0.39, "share_of_its_oxygens_on_Hf": 0.61}, "Zr": {"effective_coordination_number": 4.92, "oxygen_bond_angstrom": 2.066, "share_of_its_oxygens_on_Si": 0.22, "share_of_its_oxygens_on_Hf": 0.61}}, "Si_O_Si_bridges": 43, "oxygens_on_one_Si": 10, "O_O_bonds": 0}, "structure_from_the_learned_potentials": {"cell_angstrom": [10.5, 10.5, 29.0], "elements": "O O O O O Si Si O Si Si Si O Si Si O O O Si O Si Si O O Si Si Si O O O O O Si O O O O O O O O Si O O O Si O O O O O O O O Si O O O Si Si O Si Si Si O Si O Si O O O O O Hf O O O Hf O Hf O O O O O O O Hf O O O Hf Hf O O O O Hf O O O O O O Hf Hf O Hf O Hf O O Hf O O Hf Hf O O Hf O Hf O Hf O Hf O Hf O O Hf O Hf O O Hf O O O O O O O Hf Hf O O O O Zr O Eu Zr Eu Zr O O O Eu Eu O O O Zr O O O", "tags": "1010110000001111001011010011000100110011101000010101110010110100101101102112222212121122122122212121111111122221112221122112111222121212212112111111111111111111111111", "positions_angstrom": [[9.1, 7.771, 9.835], [6.463, 9.793, 5.217], [8.904, 6.332, 12.568], [7.145, 3.904, 5.598], [2.546, 3.474, 14.059], [9.438, 0.747, 9.032], [5.062, 9.721, 6.055], [4.737, 3.018, 6.141], [2.286, 0.317, 6.135], [1.471, 7.931, 7.404], [6.609, 5.971, 8.49], [3.157, 4.156, 7.871], [2.262, 6.792, 11.193], [1.055, 9.373, 13.596], [1.203, 8.159, 8.956], [4.807, 4.554, 13.439], [5.326, 6.929, 8.116], [5.747, 4.28, 6.333], [0.769, 7.54, 11.255], [3.699, 2.698, 7.331], [0.058, 8.44, 10.039], [7.491, 4.206, 12.583], [3.79, 0.089, 5.499], [8.69, 7.887, 13.075], [8.681, 3.822, 6.166], [6.807, 9.943, 8.484], [10.186, 10.054, 9.906], [3.297, 8.065, 11.049], [4.597, 8.189, 5.945], [6.177, 4.528, 7.884], [0.676, 4.201, 8.51], [3.92, 1.885, 10.103], [8.748, 3.639, 7.786], [8.982, 10.395, 5.278], [9.005, 7.93, 17.808], [6.891, 6.361, 10.071], [1.889, 9.407, 6.846], [8.011, 6.479, 7.77], [9.814, 2.172, 9.714], [7.784, 0.634, 9.058], [2.185, 4.269, 9.182], [4.516, 2.015, 8.55], [2.608, 5.874, 12.515], [9.978, 0.842, 7.494], [9.97, 1.032, 5.878], [5.452, 10.163, 7.594], [8.366, 7.775, 5.455], [2.624, 2.97, 10.111], [2.732, 6.909, 7.151], [9.98, 8.854, 13.333], [0.962, 0.732, 5.271], [1.834, 9.879, 12.242], [4.978, 2.256, 11.257], [3.317, 9.654, 11.543], [9.45, 2.54, 5.519], [2.49, 1.681, 7.008], [7.586, 8.032, 14.3], [7.912, 9.303, 5.796], [7.568, 7.839, 10.357], [6.563, 8.918, 9.69], [9.066, 6.73, 6.51], [8.95, 4.731, 11.996], [4.341, 6.862, 6.806], [4.889, 5.607, 5.901], [3.228, 4.903, 13.668], [9.337, 5.275, 5.828], [9.711, 3.693, 9.111], [4.571, 9.833, 12.558], [0.046, 7.358, 6.84], [2.348, 5.683, 9.985], [9.107, 4.609, 10.336], [7.828, 9.237, 7.43], [9.481, 9.395, 22.243], [1.868, 8.176, 14.289], [4.218, 3.326, 16.717], [0.094, 0.645, 21.964], [6.812, 7.645, 23.334], [5.661, 2.395, 23.773], [4.222, 2.393, 22.254], [2.853, 9.387, 23.716], [2.085, 2.554, 19.493], [0.409, 5.896, 23.779], [1.54, 2.033, 16.814], [5.662, 5.898, 23.773], [9.702, 0.309, 17.51], [9.018, 2.83, 17.555], [6.813, 4.146, 23.339], [2.852, 5.89, 23.727], [6.578, 9.158, 16.343], [0.094, 4.144, 21.967], [9.478, 2.396, 22.246], [3.169, 7.579, 19.438], [2.816, 0.644, 21.768], [5.342, 4.143, 21.957], [2.853, 2.386, 23.732], [6.504, 0.914, 17.943], [9.48, 5.896, 22.242], [4.741, 1.945, 20.099], [0.409, 2.393, 23.783], [6.471, 7.526, 18.434], [9.082, 2.216, 20.058], [3.811, 0.274, 17.802], [3.982, 9.377, 20.053], [6.76, 1.372, 19.85], [0.129, 9.1, 18.348], [8.343, 5.846, 15.218], [2.368, 0.218, 16.282], [5.343, 7.642, 21.948], [4.224, 5.891, 22.253], [2.819, 7.631, 21.768], [8.1, 2.399, 23.711], [8.006, 7.914, 19.696], [6.733, 3.368, 19.096], [3.692, 5.802, 20.147], [1.561, 7.641, 23.352], [1.56, 4.14, 23.359], [8.069, 4.145, 21.754], [6.533, 0.788, 14.271], [7.514, 7.141, 16.621], [8.069, 0.649, 21.754], [6.81, 0.646, 23.337], [8.924, 6.059, 20.128], [3.126, 0.789, 19.606], [8.1, 9.396, 23.704], [1.982, 4.477, 19.748], [0.137, 4.112, 19.075], [0.092, 1.902, 18.516], [2.817, 4.133, 21.775], [0.41, 9.393, 23.78], [4.226, 9.392, 22.245], [1.293, 7.631, 19.186], [1.562, 0.641, 23.355], [1.22, 0.204, 19.111], [0.097, 7.646, 21.958], [8.591, 4.221, 19.345], [5.662, 9.395, 23.766], [8.101, 5.899, 23.706], [6.731, 9.719, 19.735], [8.071, 7.643, 21.751], [1.561, 9.058, 16.811], [9.478, 9.228, 20.089], [5.34, 0.645, 21.952], [8.977, 4.076, 15.943], [5.546, 9.449, 18.056], [3.926, 9.787, 15.333], [5.876, 5.912, 16.221], [9.125, 2.313, 14.881], [10.175, 3.922, 12.603], [2.36, 3.997, 16.363], [0.432, 4.181, 15.605], [7.912, 1.047, 16.204], [5.649, 9.484, 14.214], [5.999, 2.638, 13.054], [3.319, 7.69, 15.589], [4.878, 7.528, 14.327], [7.664, 8.4, 11.883], [3.978, 7.969, 17.595], [0.524, 2.549, 13.95], [6.472, 5.9, 13.987], [1.105, 0.256, 14.514], [6.92, 3.291, 15.766], [8.004, 5.212, 17.63], [5.934, 4.116, 17.232], [2.429, 5.151, 17.956], [3.005, 5.671, 15.137], [3.413, 0.322, 10.386]]}, "structure_after_r2SCAN": {"cell_angstrom": [10.5, 10.5, 29.0], "elements": "O O O O O Si Si O Si Si Si O Si Si O O O Si O Si Si O O Si Si Si O O O O O Si O O O O O O O O Si O O O Si O O O O O O O O Si O O O Si Si O Si Si Si O Si O Si O O O O O Hf O O O Hf O Hf O O O O O O O Hf O O O Hf Hf O O O O Hf O O O O O O Hf Hf O Hf O Hf O O Hf O O Hf Hf O O Hf O Hf O Hf O Hf O Hf O O Hf O Hf O O Hf O O O O O O O Hf Hf O O O O Zr O Eu Zr Eu Zr O O O Eu Eu O O O Zr O O O", "tags": "1010110000001111001011010011000100110011101000010101110010110100101101102112222212121122122122212121111111122221112221122112111222121212212112111111111111111111111111", "positions_angstrom": [[9.009, 7.848, 9.913], [6.463, 9.793, 5.217], [8.873, 6.356, 12.457], [7.145, 3.904, 5.598], [2.419, 3.397, 13.901], [9.427, 0.768, 9.03], [5.062, 9.721, 6.055], [4.737, 3.018, 6.141], [2.286, 0.317, 6.135], [1.471, 7.931, 7.404], [6.609, 5.971, 8.49], [3.157, 4.156, 7.871], [2.206, 6.779, 11.114], [0.932, 9.309, 13.402], [1.135, 8.187, 8.939], [4.702, 4.447, 13.272], [5.326, 6.929, 8.116], [5.747, 4.28, 6.333], [0.711, 7.501, 11.207], [3.699, 2.698, 7.331], [0.003, 8.459, 10.039], [7.471, 4.218, 12.377], [3.79, 0.089, 5.499], [8.588, 7.864, 13.034], [8.681, 3.822, 6.166], [6.807, 9.943, 8.484], [10.159, 10.081, 9.91], [3.225, 8.055, 10.947], [4.597, 8.189, 5.945], [6.177, 4.528, 7.884], [0.676, 4.201, 8.51], [3.87, 1.855, 10.069], [8.748, 3.639, 7.786], [8.982, 10.395, 5.278], [8.821, 7.842, 17.56], [6.838, 6.347, 10.076], [1.889, 9.407, 6.846], [8.011, 6.479, 7.77], [9.788, 2.198, 9.718], [7.774, 0.64, 9.058], [2.179, 4.266, 9.164], [4.516, 2.015, 8.55], [2.55, 5.818, 12.39], [9.978, 0.842, 7.494], [9.97, 1.032, 5.878], [5.452, 10.163, 7.594], [8.366, 7.775, 5.455], [2.602, 2.971, 10.096], [2.732, 6.909, 7.151], [9.838, 8.898, 13.112], [0.962, 0.732, 5.271], [1.702, 9.872, 12.066], [4.929, 2.158, 11.222], [3.203, 9.651, 11.4], [9.45, 2.54, 5.519], [2.49, 1.681, 7.008], [7.59, 8.006, 14.328], [7.912, 9.303, 5.796], [7.463, 7.838, 10.375], [6.506, 8.937, 9.689], [9.066, 6.73, 6.51], [8.926, 4.784, 11.858], [4.341, 6.862, 6.806], [4.889, 5.607, 5.901], [3.136, 4.808, 13.514], [9.337, 5.275, 5.828], [9.713, 3.711, 9.086], [4.425, 9.858, 12.429], [0.046, 7.358, 6.84], [2.327, 5.708, 9.889], [9.08, 4.707, 10.209], [7.828, 9.237, 7.43], [9.255, 9.304, 21.96], [1.701, 8.058, 14.039], [4.02, 3.249, 16.545], [-0.132, 0.554, 21.681], [6.586, 7.553, 23.051], [5.435, 2.303, 23.49], [3.996, 2.302, 21.971], [2.627, 9.295, 23.433], [1.872, 2.459, 19.239], [0.183, 5.804, 23.496], [1.348, 1.936, 16.58], [5.436, 5.807, 23.49], [9.576, 0.188, 17.248], [8.846, 2.704, 17.27], [6.587, 4.054, 23.056], [2.626, 5.798, 23.444], [6.318, 9.048, 16.159], [-0.132, 4.052, 21.684], [9.252, 2.304, 21.963], [2.943, 7.478, 19.211], [2.59, 0.552, 21.485], [5.115, 4.052, 21.675], [2.627, 2.294, 23.449], [6.296, 0.783, 17.733], [9.254, 5.804, 21.959], [4.531, 1.856, 19.842], [0.183, 2.301, 23.5], [6.295, 7.417, 18.204], [8.876, 2.118, 19.787], [3.631, 0.172, 17.582], [3.773, 9.283, 19.797], [6.558, 1.283, 19.6], [-0.057, 8.974, 18.11], [8.158, 5.725, 14.984], [2.16, 0.103, 16.125], [5.117, 7.55, 21.665], [3.998, 5.8, 21.97], [2.593, 7.54, 21.485], [7.874, 2.307, 23.428], [7.817, 7.819, 19.432], [6.555, 3.25, 18.818], [3.468, 5.705, 19.891], [1.335, 7.549, 23.07], [1.334, 4.049, 23.076], [7.843, 4.053, 21.471], [6.488, 0.615, 14.095], [7.328, 7.047, 16.381], [7.843, 0.558, 21.471], [6.584, 0.554, 23.054], [8.717, 5.953, 19.86], [2.925, 0.709, 19.354], [7.874, 9.304, 23.421], [1.749, 4.38, 19.494], [-0.074, 3.994, 18.803], [-0.089, 1.806, 18.252], [2.591, 4.041, 21.492], [0.184, 9.301, 23.498], [4.0, 9.3, 21.962], [1.074, 7.507, 18.951], [1.336, 0.55, 23.072], [1.059, 0.097, 18.803], [-0.129, 7.554, 21.676], [8.397, 4.122, 19.067], [5.435, 9.304, 23.484], [7.875, 5.807, 23.423], [6.543, 9.61, 19.515], [7.845, 7.551, 21.469], [1.385, 8.902, 16.576], [9.293, 9.134, 19.828], [5.113, 0.554, 21.669], [8.787, 3.97, 15.676], [5.335, 9.331, 17.874], [3.703, 9.712, 15.14], [5.703, 5.85, 15.968], [8.894, 2.272, 14.542], [10.172, 3.977, 12.408], [2.162, 3.898, 16.142], [0.236, 4.077, 15.381], [7.77, 0.897, 15.999], [5.451, 9.417, 14.082], [6.075, 2.547, 12.996], [3.122, 7.606, 15.396], [4.715, 7.485, 14.115], [7.406, 8.287, 11.941], [3.775, 7.862, 17.397], [0.39, 2.427, 13.681], [6.335, 5.9, 13.657], [0.97, 0.147, 14.363], [6.706, 3.203, 15.474], [7.813, 5.095, 17.37], [5.749, 4.054, 16.962], [2.186, 5.069, 17.724], [2.895, 5.583, 14.975], [3.296, 0.307, 10.243]]}, "run_times": ["melt and quench of 2 cells with the learned potential PET-MAD, 64 runs (166 atoms): 3,130 to 5,239 s each on 4 vCPUs (AMD EPYC, Intel Xeon).", "r²SCAN relaxation in VASP, 128 runs (166 atoms): 823 to 12,157 s each on 16 vCPUs (AMD EPYC, Intel Xeon).", "HSE06 single point in VASP, 4 runs (166 atoms): 1,653 to 2,322 s each on 16 vCPUs (AMD EPYC, Intel Xeon)."]}